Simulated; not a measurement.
{"formula": "Cd2(SO4)(OH)2", "space_group": "C2/c", "property": "Seebeck coefficient against doping and temperature", "of": {"carriers": "electrons"}, "method": {"name": "Boltzmann equation at a constant relaxation time, on HSE06's bands with spin–orbit coupling, as our own script fitted them to its levels and r²SCAN's", "program": "The DFT code and BoltzTraP2 26.3.1", "known_error": "In our only tests with gaps over 1 eV in r²SCAN, on three oxides and TiCoSb, whose gaps reach 2.2 eV, it fell short of all 14 measured coefficients, typically by a third."}, "notes": ["BoltzTraP2 interpolated the bands from 236 k-points that symmetry leaves distinct, and misses further points near the edges by about 1 meV.", "Each mass is that of one parabolic band with as many electrons and the same conductivity or Seebeck coefficient.", "The values without an axis are for grains of all orientations side by side. In so low a symmetry the axes are the conductivity's principal ones, which are found anew at each doping and temperature.", "While one sign of carrier conducts, the coefficient depends on how the relaxation time changes with energy, and not on its length. The second set of values has scattering in proportion to the density of states, which in doped crystals missed measurements by more, nearly always falling short, and sometimes had the wrong sign.", "The highest power factor is sought among the dopings of 10¹⁷ to 10²¹ per cm³ that give the coefficient the carriers' own sign, and leave the Fermi level within 0.5 eV of the gap.", "Doping only moves the Fermi level in the static crystal's bands, which is crude at 10²¹ per cm³. Phonon drag and polarons are left out, and whether the crystal can be so doped or so heated isn't calculated.", "The remaining notes are on the crystal's structure and ground state.", "The gap in r²SCAN is typically 20 to 30% too narrow, by our tests."], "caution": "Some of these results are doubtful; see the notes after them.", "values": {"net_doping_per_cm3": [1e+18, 1e+19, 1e+20, 1e+21], "seebeck_coefficient_microvolt_per_K": {"300 K": [-385, -196, -60, null], "600 K": [-475, -280, -111, null], "900 K": [-529, -332, -151, null]}, "seebeck_coefficient_with_scattering_by_density_of_states_microvolt_per_K": {"300 K": [-336, -155, -38, null], "600 K": [-427, -234, -77, null], "900 K": [-479, -284, -110, null]}, "seebeck_coefficient_by_axis_microvolt_per_K": {"best conducting": {"300 K": [-385, -196, -60, null], "600 K": [-475, -280, -111, null], "900 K": [-529, -332, -151, null]}, "second": {"300 K": [-385, -196, -60, null], "600 K": [-475, -280, -111, null], "900 K": [-529, -332, -151, null]}, "third": {"300 K": [-385, -196, -60, null], "600 K": [-475, -280, -111, null], "900 K": [-528, -332, -151, null]}}, "conductivity_over_relaxation_time_1e18_per_ohm_m_s": {"300 K": [0.065, 0.64, 6.2, null], "600 K": [0.063, 0.63, 6.1, null], "900 K": [0.062, 0.61, 6.0, null]}, "conductivity_over_relaxation_time_by_axis_1e18_per_ohm_m_s": {"best conducting": {"300 K": [0.069, 0.69, 6.6, null], "600 K": [0.068, 0.68, 6.5, null], "900 K": [0.066, 0.66, 6.4, null]}, "second": {"300 K": [0.065, 0.64, 6.2, null], "600 K": [0.063, 0.63, 6.1, null], "900 K": [0.062, 0.62, 6.0, null]}, "third": {"300 K": [0.06, 0.59, 5.7, null], "600 K": [0.058, 0.58, 5.6, null], "900 K": [0.057, 0.57, 5.5, null]}}, "fermi_level_above_the_conduction_band_bottom_eV": {"300 K": [-0.05, 0.02, 0.17, null], "600 K": [-0.15, -0.03, 0.16, null], "900 K": [-0.28, -0.1, 0.14, null]}, "conductivity_mass_in_electron_masses": {"300 K": [0.44, 0.44, 0.46, null], "600 K": [0.45, 0.45, 0.46, null], "900 K": [0.46, 0.46, 0.47, null]}, "seebeck_mass_in_electron_masses": {"300 K": [0.43, 0.43, 0.44, null], "600 K": [0.43, 0.43, 0.44, null], "900 K": [0.44, 0.44, 0.44, null]}, "highest_power_factor_over_relaxation_time_1e10_W_per_m_K2_s": {"300 K": 2.7, "600 K": 7.6, "900 K": 14}, "doping_at_that_power_factor_per_cm3": {"300 K": 3e+19, "600 K": 7e+19, "900 K": 1e+20}, "seebeck_coefficient_at_that_power_factor_microvolt_per_K": {"300 K": -131, "600 K": -132, "900 K": -136}, "gap_of_these_bands_eV": 4.57}, "structure": {"cell": {"a": 11.602, "b": 7.753, "c": 6.485, "beta": 116.74}, "sites": [["Cd", "8f", 0.2487, 0.0974, 0.1866], ["H", "8f", 0.0904, 0.1398, 0.6931], ["S", "4e", 0, 0.3132, 0.25], ["O", "8f", 0.0417, 0.2056, 0.108], ["O", "8f", 0.1093, 0.4248, 0.4058], ["O", "8f", 0.1816, 0.1335, 0.7995]], "relaxed_in": "r²SCAN", "starting_structure": "a calculated one from the Materials Project"}, "ground_state": {"method": "r²SCAN", "program": "dft", "energy_above_hull_meV_per_atom": 0, "magnetic_order": "none"}, "notes_on_the_results": {"notes": ["The bands are r²SCAN's, corrected by a fit to HSE06's own levels at 38 k-points. Near the edges the fit misses a point that is left out of it by about 2 meV, on average.", "The bands have a gap of 4.57 eV, against a gap of 3.37 eV in r²SCAN with spin–orbit coupling.", "Within 0.3 eV of their bottom, the conduction bands have minima at Γ (one valley).", "A null Seebeck coefficient at one doping is where the Fermi level would lie over 0.5 eV beyond the gap, which wasn't calculated."]}, "run_times": {"this_property": ["r²SCAN+SOC single point with band energies, 6 runs (22 atoms, 36 k-points): from 23 s (bands at 8 k-points) to 75 s (bands at 75 k-points) on 16 vCPUs (Intel Xeon), summing to 5.1 min.", "Gaussian-process model of a hybrid's correction to the bands, 3 runs: 1 s each on 4 vCPUs (AMD EPYC), summing to 3 s.", "HSE06+SOC single point with band energies, 3 runs (22 atoms, 18 k-points, light settings): from 1.9 min (bands at 12 k-points) to 2.4 min (bands at 9 k-points) on 32 vCPUs (Intel Xeon), summing to 6.5 min.", "BoltzTraP2, band interpolation and Boltzmann transport (22 atoms, 10 bands, 236 irreducible k-points): 3 s on 4 vCPUs (AMD EPYC).", "BoltzTraP2, band interpolation and search for valleys (22 atoms, 10 bands, 236 irreducible k-points): 2 s on 4 vCPUs (AMD EPYC).", "Together these used 4.9 vCPU-hours."]}}